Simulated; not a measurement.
{"material": "amorphous SiO₂/largely crystalline HfO₂ with an oxide layer of U, at 10.9×10¹⁴ cations/cm²", "family": "thinner and thicker dipole layers between amorphous silica and largely crystalline hafnia", "design": {"dopant": "U", "codopant": null, "share": 50, "cations": 12}, "added_cations_1e14_per_cm2": {"U": 10.88}, "method": "Learned potentials made this structure. NEP89 quenched the two films, and PET-MAD relaxed them, and then, with every mass set to 25 u, melted the middle of the stack at 5000 K, held it at 3200 K for 4.5 ps, cooled it to 1400 K in 9 ps and then to 100 K, and relaxed it. r²SCAN at 500 eV (PAW, Γ point, dipole correction) then relaxed it for up to 12 steps, towards 0.12 eV/Å. Atoms tagged 0 stayed where the potentials put them, and those tagged 2 moved as one body. The undoped stacks' and crystalline oxides' values were calculated beforehand in the DFT code, with the same PAW files. A threshold shift is the vacuum step of a blank, which is the same stack with a layer of HfO₂, less this stack's. The blank's layer has as many cations as this one. What HSE06 adds to the blank is taken from a blank with eight. No cell was tested for whether bonds still join the silica to the hafnia.", "check_against_measurements": "At this dose the method failed its check. With La, Al and Y, mean shifts from the blank were 0.37 V off, where predicting no shift gives 0.29, though the three came out in the measured order. From the stack with no layer, which wasn't the check's zero, they were 0.20 V off. The measured values were interpolated or scaled from other doses, and the other elements and quantities are unchecked at this one. No measured shift was compared for U.", "limits": "There is no silicon channel, gate metal or fixed charge, and the layer was put at the interface by hand. The potentials have no explicit long-range electrostatics. PET-MAD's energies favour large dipoles more than r²SCAN's do, so it probably exaggerates differences between layers. The slab's free faces can set its gap. The melt's height is fixed by an assumed volume for each oxide, which the added thickness mostly repeats.", "note": "This is one small glass. Its step scatters from glass to glass by 0.6 to 1.2 V, depending on the layer, so only the mean of many is a prediction. A state's shares are as the DFT code divides it among the atoms, and another division would give other shares.", "zero_of_the_shifts": "The blank only adds HfO₂ to HfO₂, which should shift nothing, yet its vacuum step lies 0.41 ± 0.05 V from that of the stack with no layer, for an unknown cause. So the zero of these shifts is unsure by about that much, and those from the blank were mostly more negative than the measured ones. This layer's mean shift is negative from the blank and positive from the stack with no layer, so the calculation doesn't show which way it moves a threshold.", "threshold_shift_of_all_cells_V": {"mean": -0.301, "standard_error": 0.068, "cells": 117, "mean_from_the_stack_with_no_layer": 0.096}, "r2SCAN": {"vacuum_step_hafnia_less_silica_eV": -1.234, "slab_gap_eV": 1.619, "highest_filled_state_shares": {"Si": 0.0, "O": 0.94, "Hf": 0.05, "U": 0.02}, "lowest_empty_state_shares": {"Si": 0.0, "O": 0.09, "Hf": 0.0, "U": 0.91}, "threshold_shift_V": -0.029, "largest_force_left_eV_per_angstrom": 0.593, "dopants": {"U": {"effective_coordination_number": 4.2, "oxygen_bond_angstrom": 1.994, "share_of_its_oxygens_on_Si": 0.13, "share_of_its_oxygens_on_Hf": 0.47}}, "Si_O_Si_bridges": 44, "oxygens_on_one_Si": 8, "O_O_bonds": 0}, "structure_from_the_learned_potentials": {"cell_angstrom": [10.5, 10.5, 33.0], "elements": "Si Si O O Si O Si O Si Si O O O O O O Si O O Si O O Si O O O O O Si O O O O Si O O Si Si O O Si O Si Si O O Si Si O O O O O O Si O O O O O O O Si O O Si O Si Si O O Si O O O Hf Hf O Hf Hf O Hf Hf O O O O O O Hf O O O O O O O O O Hf Hf O O O Hf Hf O O O Hf O O O O Hf O Hf O O Hf Hf O Hf Hf Hf Hf O O O O O Hf O Hf O O O O O Hf O O O Hf U O O O O U O O O O O O O U O O U O O O O O O U O O O O O O U O O O O O U O O O U O U U O U U O", "tags": "101011110001111000100001101100000001100111100011101010011100011000010001112212221112122122111221222121121112122221211122121121211122221121211122111111111111111111111111111111111111111111111111", "positions_angstrom": [[2.194, 6.634, 13.157], [3.743, 7.962, 6.415], [6.81, 10.408, 18.338], [6.683, 7.696, 8.31], [0.98, 9.453, 12.36], [1.266, 7.724, 9.795], [6.346, 9.266, 12.0], [2.684, 5.586, 9.421], [7.82, 4.75, 7.468], [2.595, 2.684, 7.744], [5.491, 1.182, 6.581], [3.605, 0.874, 13.698], [3.574, 6.37, 12.3], [0.318, 10.42, 13.494], [6.222, 9.622, 10.392], [7.615, 5.301, 8.986], [2.109, 6.927, 8.724], [10.08, 1.79, 8.581], [5.83, 6.687, 10.673], [6.416, 6.373, 9.194], [4.412, 10.348, 8.543], [3.906, 3.559, 8.064], [4.159, 0.345, 7.007], [8.988, 1.993, 12.87], [3.43, 9.482, 23.815], [9.396, 4.462, 7.305], [4.826, 9.415, 12.569], [4.462, 0.948, 11.006], [6.806, 7.455, 6.698], [1.114, 6.364, 7.592], [6.284, 1.548, 9.078], [2.072, 2.208, 9.181], [2.573, 7.153, 5.563], [4.028, 4.717, 9.185], [5.128, 5.672, 8.532], [0.933, 5.81, 12.579], [0.112, 8.835, 9.584], [6.64, 1.864, 7.512], [7.368, 5.939, 6.443], [2.448, 6.186, 14.717], [9.969, 5.15, 12.733], [1.651, 8.162, 13.095], [10.355, 2.517, 12.16], [9.496, 8.738, 6.77], [3.752, 9.564, 6.115], [1.523, 3.654, 7.071], [3.775, 0.133, 12.266], [0.783, 1.277, 9.513], [4.528, 4.42, 10.728], [0.493, 5.216, 5.375], [7.68, 8.093, 17.161], [6.892, 3.44, 7.235], [9.943, 6.268, 16.308], [9.544, 8.254, 8.331], [1.056, 6.641, 6.0], [10.316, 9.108, 11.195], [0.881, 10.2, 9.13], [0.328, 1.495, 11.027], [3.296, 7.754, 7.979], [2.926, 1.389, 6.854], [8.011, 1.134, 7.115], [10.015, 3.977, 11.593], [4.935, 5.707, 11.675], [10.473, 7.84, 5.818], [5.292, 7.533, 6.082], [9.605, 1.288, 7.087], [10.063, 10.273, 6.705], [5.363, 0.371, 9.769], [0.107, 3.94, 6.367], [7.954, 8.522, 6.228], [10.096, 2.412, 5.978], [7.285, 6.441, 13.197], [1.306, 5.895, 18.494], [5.189, 7.583, 15.646], [2.02, 4.158, 25.808], [8.739, 0.657, 27.19], [7.633, 8.62, 19.227], [4.738, 7.662, 25.614], [3.492, 0.659, 27.199], [6.153, 2.408, 26.089], [8.766, 9.197, 14.879], [4.599, 0.663, 23.418], [10.431, 4.221, 23.018], [9.99, 4.161, 25.604], [1.892, 4.214, 22.22], [9.989, 0.66, 25.608], [4.788, 2.412, 27.566], [7.947, 7.94, 21.231], [4.738, 0.663, 25.612], [0.906, 5.909, 26.09], [0.544, 5.928, 23.998], [0.626, 8.158, 21.714], [3.481, 2.477, 23.247], [9.987, 7.66, 25.604], [2.019, 7.661, 25.809], [5.956, 0.838, 21.831], [10.037, 2.412, 27.564], [7.597, 9.41, 27.613], [7.596, 5.905, 27.619], [4.496, 7.614, 23.497], [6.153, 9.409, 26.092], [0.772, 9.364, 23.982], [0.76, 0.588, 21.956], [2.346, 2.409, 27.625], [0.406, 6.97, 20.09], [10.03, 0.604, 23.517], [8.381, 3.96, 22.842], [2.347, 9.41, 27.624], [9.772, 9.758, 17.382], [3.491, 7.659, 27.201], [7.268, 0.659, 25.798], [4.738, 4.166, 25.614], [2.018, 0.659, 25.811], [5.98, 2.272, 24.0], [0.906, 2.409, 26.093], [5.573, 7.075, 21.854], [2.036, 9.537, 22.325], [10.338, 2.988, 21.226], [10.038, 9.405, 27.564], [8.742, 7.655, 27.191], [6.948, 2.649, 22.27], [7.595, 2.406, 27.613], [7.378, 9.757, 22.131], [10.055, 7.59, 23.382], [0.905, 9.408, 26.093], [4.336, 4.433, 23.582], [7.269, 4.159, 25.799], [5.811, 5.898, 24.04], [9.337, 2.97, 18.02], [9.931, 5.917, 21.619], [7.265, 7.657, 25.806], [3.491, 4.159, 27.2], [10.037, 5.906, 27.561], [8.741, 4.156, 27.189], [8.394, 1.154, 22.558], [3.312, 0.511, 21.708], [4.788, 5.91, 27.576], [2.306, 10.177, 11.722], [2.345, 5.91, 27.62], [4.827, 1.067, 15.551], [7.554, 2.327, 20.178], [8.237, 6.649, 23.581], [4.79, 9.412, 27.57], [6.151, 5.907, 26.097], [7.488, 5.914, 21.996], [5.178, 1.703, 17.402], [7.434, 10.356, 12.49], [9.411, 7.54, 19.018], [1.606, 0.707, 16.613], [6.191, 6.443, 16.552], [5.998, 9.447, 23.73], [8.45, 10.235, 20.314], [6.683, 0.813, 14.898], [8.695, 6.099, 12.441], [3.535, 7.543, 17.821], [0.466, 0.914, 19.298], [3.331, 8.132, 21.682], [2.287, 5.862, 16.782], [4.042, 5.157, 16.767], [0.453, 2.431, 23.936], [1.576, 1.731, 14.992], [6.03, 5.417, 12.835], [7.308, 5.272, 20.34], [3.32, 2.506, 15.503], [7.706, 3.288, 15.66], [3.849, 10.079, 18.996], [3.591, 6.022, 20.035], [2.302, 2.463, 21.369], [1.537, 8.58, 19.222], [0.886, 3.882, 16.268], [8.856, 9.326, 23.416], [5.871, 9.22, 20.41], [7.277, 5.256, 17.342], [3.87, 9.956, 16.226], [8.59, 0.427, 14.101], [3.295, 6.072, 23.575], [1.121, 2.625, 13.23], [4.555, 2.28, 20.102], [1.4, 8.076, 16.451], [9.983, 1.677, 15.345], [9.703, 8.086, 16.694], [5.638, 4.163, 22.09], [7.467, 6.352, 14.786], [6.102, 7.221, 18.823], [4.509, 7.604, 20.047], [6.913, 7.909, 12.634], [5.588, 1.006, 19.285], [9.424, 1.683, 19.837], [9.756, 4.472, 14.188], [9.38, 3.775, 16.151], [2.542, 9.379, 17.658], [2.102, 3.007, 19.661]]}, "structure_after_r2SCAN": {"cell_angstrom": [10.5, 10.5, 33.0], "elements": "Si Si O O Si O Si O Si Si O O O O O O Si O O Si O O Si O O O O O Si O O O O Si O O Si Si O O Si O Si Si O O Si Si O O O O O O Si O O O O O O O Si O O Si O Si Si O O Si O O O Hf Hf O Hf Hf O Hf Hf O O O O O O Hf O O O O O O O O O Hf Hf O O O Hf Hf O O O Hf O O O O Hf O Hf O O Hf Hf O Hf Hf Hf Hf O O O O O Hf O Hf O O O O O Hf O O O Hf U O O O O U O O O O O O O U O O U O O O O O O U O O O O O O U O O O O O U O O O U O U U O U U O", "tags": "101011110001111000100001101100000001100111100011101010011100011000010001112212221112122122111221222121121112122221211122121121211122221121211122111111111111111111111111111111111111111111111111", "positions_angstrom": [[2.118, 6.666, 12.993], [3.743, 7.962, 6.415], [6.785, 10.613, 17.903], [6.683, 7.696, 8.31], [0.964, 9.504, 12.294], [1.277, 7.739, 9.791], [6.345, 9.334, 12.02], [2.686, 5.587, 9.42], [7.82, 4.75, 7.468], [2.595, 2.684, 7.744], [5.491, 1.182, 6.581], [3.676, 1.102, 13.627], [3.538, 6.405, 12.224], [0.25, 10.452, 13.413], [6.197, 9.657, 10.418], [7.615, 5.301, 8.986], [2.109, 6.927, 8.724], [10.08, 1.79, 8.581], [5.829, 6.685, 10.67], [6.416, 6.373, 9.194], [4.412, 10.348, 8.543], [3.906, 3.559, 8.064], [4.159, 0.345, 7.007], [9.088, 1.973, 12.918], [3.524, 9.763, 23.462], [9.396, 4.462, 7.305], [4.852, 9.578, 12.63], [4.445, 1.021, 10.963], [6.806, 7.455, 6.698], [1.114, 6.364, 7.592], [6.284, 1.548, 9.078], [2.072, 2.208, 9.181], [2.573, 7.153, 5.563], [4.028, 4.717, 9.185], [5.128, 5.672, 8.532], [0.872, 5.881, 12.327], [0.125, 8.843, 9.547], [6.64, 1.864, 7.512], [7.368, 5.939, 6.443], [2.277, 6.211, 14.558], [9.927, 5.191, 12.515], [1.595, 8.195, 13.015], [10.397, 2.53, 12.12], [9.496, 8.738, 6.77], [3.752, 9.564, 6.115], [1.523, 3.654, 7.071], [3.777, 0.256, 12.25], [0.788, 1.268, 9.494], [4.53, 4.415, 10.727], [0.493, 5.216, 5.375], [7.645, 8.19, 16.733], [6.892, 3.44, 7.235], [10.071, 6.299, 16.279], [9.544, 8.254, 8.331], [1.056, 6.641, 6.0], [10.308, 9.146, 11.14], [0.914, 10.198, 9.093], [0.31, 1.462, 11.002], [3.296, 7.754, 7.979], [2.926, 1.389, 6.854], [8.011, 1.134, 7.115], [9.932, 3.941, 11.482], [4.91, 5.72, 11.651], [10.473, 7.84, 5.818], [5.292, 7.533, 6.082], [9.605, 1.288, 7.087], [10.063, 10.273, 6.705], [5.351, 0.392, 9.76], [0.107, 3.94, 6.367], [7.954, 8.522, 6.228], [10.096, 2.412, 5.978], [7.261, 6.461, 13.112], [1.287, 6.129, 18.462], [5.149, 7.534, 15.288], [2.154, 4.489, 25.459], [8.874, 0.988, 26.841], [7.614, 8.907, 18.801], [4.873, 7.994, 25.266], [3.627, 0.99, 26.851], [6.288, 2.74, 25.74], [8.922, 8.843, 14.186], [4.733, 0.926, 23.102], [10.496, 4.567, 22.694], [10.125, 4.492, 25.255], [1.872, 4.466, 21.694], [10.124, 0.991, 25.259], [4.923, 2.743, 27.217], [8.091, 8.251, 20.758], [4.873, 0.994, 25.263], [1.041, 6.24, 25.741], [0.654, 6.248, 23.642], [0.629, 8.499, 21.419], [3.585, 2.806, 22.865], [10.122, 7.991, 25.256], [2.154, 7.992, 25.461], [6.044, 1.135, 21.509], [10.172, 2.743, 27.215], [7.732, 9.741, 27.265], [7.731, 6.236, 27.27], [4.572, 7.887, 23.172], [6.288, 9.74, 25.743], [0.885, 9.733, 23.622], [0.812, 0.897, 21.499], [2.481, 2.74, 27.276], [0.33, 7.405, 19.746], [10.139, 0.923, 23.163], [8.451, 4.308, 22.553], [2.482, 9.741, 27.275], [9.485, 10.093, 16.263], [3.626, 7.99, 26.853], [7.403, 0.99, 25.449], [4.873, 4.498, 25.265], [2.153, 0.99, 25.463], [6.058, 2.637, 23.632], [1.041, 2.74, 25.744], [5.674, 7.461, 21.504], [2.114, 9.808, 21.955], [10.189, 3.306, 20.87], [10.173, 9.736, 27.215], [8.877, 7.986, 26.842], [7.078, 2.96, 21.885], [7.73, 2.738, 27.264], [7.469, 10.045, 21.754], [10.118, 7.911, 23.088], [1.04, 9.739, 25.744], [4.564, 4.716, 23.25], [7.404, 4.49, 25.45], [5.953, 6.218, 23.675], [9.382, 3.321, 17.755], [9.972, 6.249, 21.3], [7.4, 7.988, 25.457], [3.626, 4.49, 26.852], [10.172, 6.237, 27.212], [8.876, 4.487, 26.84], [8.517, 1.456, 22.156], [3.412, 0.774, 21.4], [4.923, 6.241, 27.227], [2.318, 10.242, 11.745], [2.48, 6.241, 27.272], [4.933, 1.112, 15.339], [7.569, 2.612, 19.848], [8.289, 7.056, 23.21], [4.925, 9.743, 27.221], [6.286, 6.238, 25.748], [7.568, 6.243, 21.627], [5.178, 1.96, 17.147], [7.503, 10.372, 12.493], [9.529, 8.145, 18.455], [1.902, 0.881, 16.549], [6.074, 6.47, 16.344], [6.101, 9.776, 23.392], [8.363, 10.576, 19.911], [6.818, 0.63, 14.894], [8.612, 6.1, 12.266], [3.448, 7.775, 17.499], [0.094, 0.808, 18.635], [3.341, 8.311, 21.412], [2.124, 6.071, 16.633], [3.912, 5.366, 16.613], [0.588, 2.749, 23.528], [1.716, 2.332, 15.037], [5.98, 5.439, 12.847], [7.525, 5.592, 19.959], [3.494, 2.824, 15.333], [7.779, 3.207, 15.323], [3.932, 10.283, 18.729], [3.867, 6.24, 19.702], [2.436, 2.674, 21.091], [1.715, 8.832, 19.118], [1.125, 4.171, 16.202], [8.955, 9.664, 23.042], [5.94, 9.532, 20.072], [7.172, 5.25, 17.117], [4.081, 9.996, 15.985], [8.702, 0.34, 14.096], [3.436, 6.287, 23.245], [1.207, 2.771, 13.061], [4.557, 2.537, 19.777], [1.241, 8.294, 16.238], [10.33, 2.066, 15.279], [9.598, 8.202, 16.148], [5.796, 4.499, 21.686], [7.571, 6.31, 14.697], [6.089, 7.498, 18.453], [4.51, 7.937, 19.729], [6.82, 7.926, 12.621], [5.639, 1.239, 18.985], [9.538, 1.911, 19.609], [9.817, 4.63, 14.047], [9.236, 4.099, 15.972], [2.563, 9.63, 17.364], [1.852, 2.696, 19.37]]}, "run_times": ["melt and quench of 2 cells with the learned potential PET-MAD, 64 runs (192 atoms): 3,184 to 7,906 s each on 4 vCPUs (AMD EPYC, Intel Xeon).", "r²SCAN relaxation, 128 runs (192 atoms): 1,016 to 10,690 s each on 16 vCPUs (AMD EPYC, Intel Xeon).", "HSE06 single point, 4 runs (192 atoms): 844 to 1,442 s each on 16 vCPUs (AMD EPYC)."]}